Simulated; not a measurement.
{"formula": "Ba2Ni2Ga", "space_group": "C2/c", "property": "optical response and colour of a metal", "method": {"name": "r²SCAN", "program": "dft", "known_error": "In our tests on 21 metals, its reflectance near 633 nm missed the measured one by 4 percentage points in the median, but by 19 to 28 in copper, TiN and AuAl₂, and in an earlier test by 38 in VN."}, "notes": ["The spectrum is that of independent particles, without local fields or spin–orbit coupling. The free electrons' damping isn't calculated, but taken as 0.1 eV. The transitions between bands are smeared by 0.1 eV, and their lifetimes, which would smooth peaks and dips, are left out.", "A reflectance is a flat surface's at normal incidence, and the colour is that of its mirror reflection in daylight. They and ε are means over polarisations. The film is free-standing and has that mean ε, and the sunlight is AM1.5G. The sphere is far smaller than the wavelength, and a value for a range is a mean over photon energy.", "The lowest plasmon is taken as the first energy at which ε₁ rises through zero with an ε₂ under 2, or under 5 if that zero is sharp. The strongest peak of energy loss can lie far higher. Over 8 eV ε₁ often grazes zero, so the plasmon can be many eV wide, and another zero could have counted. Its energy hasn't been tested against measurement."], "caution": "The crystal's structure or ground state is in some doubt; see the notes after the results.", "structure": {"cell": {"a": 10.598, "b": 6.116, "c": 8.034, "beta": 103.1}, "sites": [["Ba", "8f", 0.1558, 0.1153, 0.1571], ["Ni", "8f", 0.0982, 0.3974, 0.5063], ["Ga", "4e", 0, 0.6046, 0.25]], "relaxed_in": "r²SCAN", "starting_structure": "a guess, made by putting other elements into a known structure and scaling its cell"}, "values": {"unscreened_plasma_energy_of_free_electrons_eV": 2.48, "least_unscreened_plasma_energy_over_polarisations_eV": 1.68, "polarisation_of_plasmon_and_onset": "in the direction in which the crystal conducts best", "lowest_plasmon_eV": 9.7, "interband_onset_eV": null, "reflectance_percent": {"450 nm": 52, "550 nm": 52, "633 nm": 54, "650 nm": 54}, "permittivity_at_633_nm": {"ε1": -2.2, "ε2": 16}, "interband_ε2": {"0.5 eV": 72, "0.75 eV": 41, "1 eV": 23, "1.25 eV": 21, "1.5 eV": 20, "2 eV": 15, "3 eV": 9.2, "5 eV": 4.4}, "plasmonic_quality_−ε1/ε2_at_633_nm": 0.14, "colour_CIELAB": {"L*": 77, "a*": 1, "b*": 1, "C*": 1}, "sunlight_absorbed_by_an_opaque_piece_percent": 44, "daylight_through_a_10_nm_film_percent": 31, "width_of_hyperbolic_range_eV": 0.0, "absorption_of_a_small_sphere_in_water_um2_per_um3": {"400 to 700 nm": 21, "700 to 1350 nm": 6.0}, "mean_interband_ε2_from_800_to_2500_nm": 32}, "ground_state": {"method": "r²SCAN", "program": "dft", "energy_above_hull_meV_per_atom": 121, "magnetic_order": "none"}, "notes_on_the_results": {"notes": ["The free electrons' plasma energy is 2.48 eV (3.3 at 18° from c, 2.2 at 31° from a and 1.7 along b). The plasmon is given for light polarised in the direction in which the crystal conducts best. With the transitions between bands, the lowest plasmon lies at 9.70 eV, where that polarisation's ε₁ rises through zero and ε₂, with the free electrons' part, is 0.90.", "For light polarised in the direction in which the crystal conducts best, the ε₂ of the transitions between bands is already over 1 at 0.3 eV, the lowest energy that is looked at, so no onset is given. A clear window, in which it stays under 1 just above the plasmon, is looked for only where the plasmon lies under 5 eV.", "At 633 nm, by axis, ε is −7.0 + 14i at 16° from c, −1.1 + 18i at 29° from a and 1.5 + 16i along b. Depending on the polarisation, the reflectance runs from 48 to 60%, a contrast of 12 points.", "The absorption of a small sphere of it in water has no strong, clear peak between 0.5 and 5 eV, but rises to 103 μm² per μm³ by 5 eV. The sphere's plasmon needs ε₁ near −3.5 and a small ε₂.", "From 0.83 eV to 2.37 eV, ε₁ is negative for one polarisation and positive for another, and that is the widest of several such stretches. But to count as hyperbolic it has to be larger in size than ε₂ in both, and no such range is 0.05 eV wide. Within that stretch it comes nearest at 1.20 eV, where ε is −20 + 22i at 4° from c and 8.8 + 20i nearly perpendicular to the bc plane.", "The remaining notes are on the crystal's structure and ground state.", "The crystal's relaxation moved far from the starting structure.", "The crystal lies 121 meV per atom above another structure of this formula, one from Alexandria in space group R-3m."]}, "run_times": {"this_property": ["r²SCAN single point with independent-particle optics (10 atoms, 245 k-points, 181 bands, k·p interpolation between the k-points): 1.9 min on 16 vCPUs (AMD EPYC)."]}}